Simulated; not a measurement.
{"formula": "Ba5Bi2P", "space_group": "Pnma", "property": "magnetic ground state among collinear orders", "method": {"name": "r²SCAN+rVV10", "program": "dft", "known_error": "On insulators without a U in our tests, it told rightly whether a magnet has a net moment or is an antiferromagnet in 124 of 135, missed measured ordered moments by 0.4 μB on average, and gave an order to 9 of 22 that really have none. Its competing phases and elements may have used any of our builds. Put on one zero, their energies agreed within 0.13 meV per atom in nine of ten, but about one magnetic run in fifty ended in another state."}, "notes": ["The moments are spins alone, and a site's is that within a sphere whose radius is about 0.4 of its atom's shortest bond.", "A label such as Ba1 counts that element's sites, in the structure's order.", "The values leave out spin–orbit coupling.", "Without spin–orbit coupling, the gap in r²SCAN+rVV10 of a compound of Pb, Bi or Po can be far wider than the real one, as it is in PbTe and Bi₂Te₃."], "caution": "Some of these results are doubtful; see the notes after them.", "structure": {"cell": {"a": 13.82, "b": 10.42, "c": 9.103}, "sites": [["Ba", "4c", 0.0008, 0.25, 0.0496], ["Ba", "4c", 0.1994, 0.25, 0.6383], ["Ba", "4c", 0.2898, 0.25, 0.1625], ["Ba", "8d", 0.0725, 0.5319, 0.3154], ["Bi", "8d", 0.1719, 0.0082, 0.9304], ["P", "4c", 0.0113, 0.25, 0.4299]], "relaxed_in": "r²SCAN+rVV10", "starting_structure": "a guess, made by putting other elements into another crystal's structure, and relaxing or resizing it with learned potentials"}, "values": {"magnetic_order": "antiferromagnetic", "kind_of_order_is_decided_in_this_method": true, "net_moment_μB_per_formula_unit": 0.0, "site_moments_μB": {"Ba1": [0.06, -0.06], "Ba2": [0.04, -0.04], "Ba4": [0.05, -0.05]}, "list_of_orders": [{"order": "the ground state's order (spins opposed in half of the Ba1–Ba4 pairs at 3.94 Å, half of the Ba4–Ba4 pairs at 3.97 Å, half of the Ba2–Ba4 pairs at 4.51 Å, all of the Ba4–Ba4 pairs at 5.87 Å and none of the Ba1–Ba4 pairs at 6.66 Å)", "energy_meV_per_magnetic_atom": -4.4}, {"order": "spins opposed in half of the Ba1–Ba4 pairs at 3.94 Å, half of the Ba4–Ba4 pairs at 3.97 Å, all at 5.87 Å and all of the Ba1–Ba4 pairs at 6.66 Å", "energy_meV_per_magnetic_atom": -3.9}, {"order": "spins opposed in all of the Ba1–Ba4 pairs at 3.94 Å, none of the Ba4–Ba4 pairs at 3.97 Å, none of the Ba2–Ba4 pairs at 4.51 Å, none of the Ba4–Ba4 pairs at 5.87 Å and half of the Ba1–Ba4 pairs at 6.66 Å", "energy_meV_per_magnetic_atom": -3.2}, {"order": "parallel spins", "energy_meV_per_magnetic_atom": 0}]}, "ground_state": {"method": "r²SCAN+rVV10", "program": "dft", "energy_above_hull_meV_per_atom": 0}, "notes_on_the_results": {"notes": ["By their coarse meshes of k-points, the list's energies can be several meV off.", "Learned potentials relaxed some other structures of this formula and put them higher, and DFT didn't calculate them, so one may still be lower.", "Spins are opposed in half of the Ba1–Ba4 pairs at 3.93 Å and in half of the Ba4–Ba4 pairs at 3.97 Å. Each spin is spread over several atoms or lies between them. The spin density's absolute value adds up to 0.92 μB per formula unit, and the moments within atomic spheres, without their signs, to 0.20. The state that counts as parallel spins has a net moment of 1.00 μB per formula unit.", "This is the lowest state found from 29 collinear starts. The list's distances and energies, per magnetic atom, are from rougher runs with fewer k-points, on the structure relaxed from parallel spins. With the two compared states relaxed and with the full k-points, this state lies 1.5 meV per magnetic atom below parallel spins. Most of the moment lies outside the spheres of the atoms that count as magnetic, so these energies aren't couplings between those atoms' spins. The list leaves out the starts that lost their opposed spins, or that were compared only on other k-points, and some higher states. On the structure relaxed from parallel spins, this order lies 1.5 meV per magnetic atom below them with the full k-points, and 1.4 below them with a finer mesh. The atoms that count as magnetic here are 4/5 of the Ba.", "The ground state's band edges weren't searched for again with spin–orbit coupling, so its gap with that may be too wide."]}}